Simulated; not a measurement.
{"step": "H in a bond of the channel → H on the interface's O, in a cell of charge +1", "site": "one of the stack's own O atoms", "place": "0.5 Å into the amorphous Al₂O₃ from interface 1, the upper cation-terminated (001) face of In₀.₅Ga₀.₅As under Al₂O₃", "stack": "Al₂O₃ on cation-terminated In₀.₅Ga₀.₅As(001)", "series": ["a proton that crosses the interface in a stack of Al₂O₃ on cation-terminated In₀.₅Ga₀.₅As(001)"], "model": "The clean cell has 262 atoms and is 11.8 × 11.7 Å in the plane. It repeats 19 Å of In₀.₅Ga₀.₅As and 13 Å of amorphous Al₂O₃, with no vacuum. The cell is a periodic stack of 19 Å of In₀.₅Ga₀.₅As(001), at its own r²SCAN lattice in the plane, and 13 Å of amorphous Al₂O₃, of about 3.2 g/cm³. The alloy is ordered, with In and Ga in alternate planes that are normal to the interface. The channel's two faces have 19 In–O, 14 Ga–O and 2 Ga–H bonds. The film has just enough oxygen to close every shell. The learned potentials NEP89 and PET-MAD melted the film and cooled it over about 140 ps, with restraints that kept the faces' chosen bonds, the layers and a small dipole, and kept it from crystallising. It was chosen from several such quenches for a clean gap and a weak field in the channel, in r²SCAN. r²SCAN made and undid 12 defects in it, to let it settle, and relaxed its atoms and its period. A real interface has many local structures, and this is only one model. The disorder of so small a cell leaves a built-in field of about 0.5 V/nm in the film, in HSE06, which shifts its levels with depth.", "method": "Plane-wave PAW DFT in our DFT code, with waves that fade out about a cutoff of 510 eV and end at 561, the one k-point (¼, ¼, ¼) and 0.01 eV of Gaussian smearing. A model of springs sketched routes for this step, with its possible partners and the sides from which they meet. A learned potential followed those, and proposed 2 routes. The meta-GGA r²SCAN took a single point at each one's top, and relaxed the ends of each, with all atoms free in a fixed lattice. It ran a climbing-image nudged elastic band of five inner images on 1 of them. The screened hybrid HSE06 then relaxed that route's ends and band again. The values in the double range-separated hybrid HISS are single points on HSE06's structures. A charge's periodic images are removed by this study's own solution of Komsa and Pasquarello's model for layered dielectrics. A band edge is the bulk's in the same functional, lined up by the potential in its layer. Every functional's start, top and end were solved with a search for lower electronic states. This is one step at one site of one model, and another mechanism can be lower. The energies have no vibrations, tunnelling or temperature.", "known_errors": "Against 10 measured activation energies of H₂'s reaction with dangling bonds and of the H's loss, with zero-point terms, HSE06 was 0.35 eV off on average (16% of their size). That missed our marks, but beat predicting no change between like cases. The others' mean misses were: HISS 0.36 eV (17%), r²SCAN 0.39 eV (18%). At the Si and Ge of a channel, its barriers counted from H₂ in the gas were on average 0.33 eV too low (21%), and its energies to free an H atom 0.48 eV too high (18%). Some of the measured barriers count from H₂ dissolved in the oxide, which could move that first error by 0.1 eV (6%) either way. Those are all in Si, SiGe, SiC or SiO₂, and no other material's, passivant's or step's energy was checked. In 162 cases drawn at random, a wider search from another seed found a top over 0.1 eV lower in r²SCAN for 11, by up to 1.05 eV (65% of its barrier). In 124 cases, VASP's r²SCAN barrier on the same structures differed by 0.01 eV on average (0.9%).", "notes": ["In HSE06 and r²SCAN H263 starts on As89 alone, and not midway in a bond.", "In r²SCAN another route's end, with the products placed otherwise, lies 0.41 eV under this one's, so the barrier from there is that much higher."], "conventions": "The reaction energy is the end's less the start's. Each is this route's own local minimum, with the reactants or the products side by side, and their lowest form can lie well under it. Atoms keep their numbers in the clean stack, but for added ones and the site's own H, which follow those, and z runs across the layers. Each near atom is given in one periodic image, so a bond may cross the cell's edge. An IAO charge is an atom's charge in our DFT code's intrinsic atomic orbitals. This thin cell's gap is wider than the bulk's, so it can hold a carrier on atoms that it would leave in a thick layer.", "bonds_in_HSE06": {"broken": ["As89–H263", "O110–Al210", "O176–Al252"], "formed": ["O110–H263"]}, "barrier_eV": {"HSE06": 0.88, "HISS": 1.01, "r²SCAN": 0.84}, "reverse_barrier_eV": {"HSE06": 0.5, "HISS": 0.55, "r²SCAN": 0.4}, "reaction_energy_eV": {"HSE06": 0.38, "HISS": 0.46, "r²SCAN": 0.45}, "agreement_of_the_functionals": {"spread_of_the_barrier": "0.17 eV, or 19% of HSE06's barrier", "all_give_the_reaction_energy_one_sign": true}, "paths": {"HSE06": {"distance_along_it_angstrom": [0.0, 0.5, 0.95, 1.41, 1.94, 2.37, 2.85], "uncorrected_energy_eV": [0.0, 0.04, 0.25, 0.56, 0.9, 0.48, 0.41], "lengths_angstrom": {"As89–Ga98": [4.0, 3.95, 3.86, 3.76, 3.62, 3.64, 3.58], "As89–H263": [1.51, 1.51, 1.51, 1.53, 1.71, 2.12, 2.28], "Ga98–H263": [2.59, 2.58, 2.55, 2.5, 2.35, 2.28, 2.28], "O110–Al210": [1.95, 1.96, 2.2, 2.62, 2.95, 2.99, 2.93], "O110–H263": [2.88, 2.75, 2.49, 2.07, 1.42, 1.01, 0.99], "O176–Al252": [2.02, 2.09, 2.34, 2.49, 2.58, 2.63, 2.65]}}, "r²SCAN": {"distance_along_it_angstrom": [0.0, 0.46, 0.93, 1.39, 1.91, 2.35, 2.77], "uncorrected_energy_eV": [0.0, 0.03, 0.23, 0.55, 0.86, 0.52, 0.47], "lengths_angstrom": {"As89–Ga98": [3.98, 3.93, 3.84, 3.73, 3.61, 3.63, 3.57], "As89–H263": [1.51, 1.51, 1.51, 1.53, 1.71, 2.13, 2.26], "Ga98–H263": [2.58, 2.57, 2.53, 2.48, 2.35, 2.28, 2.28], "O110–Al210": [1.96, 1.97, 2.19, 2.62, 2.94, 2.97, 2.93], "O110–H263": [2.85, 2.74, 2.46, 2.04, 1.41, 1.02, 1.0], "O176–Al252": [2.02, 2.07, 2.3, 2.46, 2.57, 2.62, 2.64]}}}, "hydrogen's_vibrations_in_r²SCAN": {"moving_atoms_with_all_others_held": ["H263"], "harmonic_modes_per_cm": {"start": [491, 578, 2198], "top": ["710i", 894, 1111], "end": [671, 1158, 2899]}, "zero_point_energy_to_add_eV": {"barrier": {"H": -0.078, "D": -0.055}, "reverse_barrier": {"H": -0.169, "D": -0.119}, "reaction_energy": {"H": 0.091, "D": 0.064}}}, "rates": {"about": "Estimates as (kT/h) exp(−barrier/kT), with any zero-point term above, and with no entropy or tunnelling. They are for atoms that already lie as at that end, so the supply of a reactant isn't in them. A barrier under 0.15 eV has none, nor has a path with no top between its ends, or an end that is held or that lies over a dip. The isotope ratio is from the harmonic partition functions of the modes above. An error of 0.1 eV is a factor of 18 at 125 °C, and of 6 at 400 °C.", "forward at 125 °C": {"log10_per_second": {"HSE06": 2.8, "HISS": 1.1, "r²SCAN": 3.3}, "spread_in_decades": 2.2, "rate_over_that_with_D_for_every_moving_H": 2.3}, "forward at 400 °C": {"log10_per_second": {"HSE06": 7.1, "HISS": 6.2, "r²SCAN": 7.4}, "spread_in_decades": 1.2, "rate_over_that_with_D_for_every_moving_H": 1.8}, "reverse at 125 °C": {"log10_per_second": {"HSE06": 8.7, "HISS": 8.1, "r²SCAN": 10.0}, "spread_in_decades": 1.9, "rate_over_that_with_D_for_every_moving_H": 4.4}, "reverse at 400 °C": {"log10_per_second": {"HSE06": 10.7, "HISS": 10.3, "r²SCAN": 11.4}, "spread_in_decades": 1.1, "rate_over_that_with_D_for_every_moving_H": 2.4}}, "electrons_in_HSE06": {"gap of In₀.₅Ga₀.₅As, eV": 0.52, "start": {"iao_charges": {"H263": 0.01, "As89": -0.05, "Ga98": 0.85, "O110": -0.86}}, "top": {"iao_charges": {"H263": 0.19, "As89": -0.19, "Ga98": 0.85, "O110": -0.83}}, "end": {"iao_charges": {"H263": 0.36, "As89": -0.33, "Ga98": 0.84, "O110": -0.76}}}, "ends_in_HSE06": {"start": [{"atom": "H263", "bonds_angstrom": {"As89": 1.505}}, {"atom": "As89", "bonds_angstrom": {"H263": 1.505, "Ga84": 2.464, "In81": 2.639, "In99": 2.672}, "bond_angles_degrees": [97.9, 103.6, 103.8, 113.1, 117.1, 117.6]}, {"atom": "Ga98", "bonds_angstrom": {"O110": 1.844, "O107": 1.855, "O113": 1.917, "As90": 2.344}, "bond_angles_degrees": [85.0, 101.1, 105.4, 106.2, 112.4, 134.5]}, {"atom": "O110", "bonds_angstrom": {"Al248": 1.734, "Ga98": 1.844, "Al210": 1.952}, "bond_angles_degrees": [92.0, 93.3, 152.3]}], "end": [{"atom": "H263", "bonds_angstrom": {"O110": 0.993}}, {"atom": "As89", "bonds_angstrom": {"Ga84": 2.415, "In81": 2.597, "In99": 2.602}, "bond_angles_degrees": [105.6, 107.8, 109.6]}, {"atom": "Ga98", "bonds_angstrom": {"O107": 1.838, "O113": 1.901, "O110": 1.973, "As90": 2.341}, "bond_angles_degrees": [97.4, 98.3, 101.0, 107.5, 107.8, 139.6]}, {"atom": "O110", "bonds_angstrom": {"H263": 0.993, "Al248": 1.798, "Ga98": 1.973}, "bond_angles_degrees": [94.6, 105.7, 142.9]}]}, "near_atoms_in_HSE06_angstrom": {"start": {"H263": [-0.54, -0.14, -0.52], "O110": [1.3, -0.96, 1.53], "As89": [-1.59, 0.71, -1.19], "Ga98": [0.3, -2.27, 0.7], "Al248": [1.48, 0.58, 2.31], "O137": [0.28, 1.76, 2.01], "O107": [-1.51, -2.14, 1.1], "Ga84": [-0.1, 1.99, -2.67], "In99": [-2.72, 2.03, 0.84], "O111": [-2.39, 0.42, 2.24], "Al145": [-1.94, -1.24, 2.57], "As90": [1.52, -2.92, -1.2], "In85": [2.83, -0.99, -2.45], "In81": [-3.08, -1.04, -2.49], "O134": [-0.5, -1.25, 3.61], "O115": [2.95, 1.6, 2.29], "O113": [0.91, -3.41, 2.11], "In103": [3.25, 2.25, 0.32], "O176": [1.67, -0.2, 3.92], "Al210": [1.31, -1.94, 3.22], "O105": [-1.61, 3.79, 0.66], "In97": [-2.8, -3.71, 0.5], "Al252": [-0.06, -0.11, 4.96], "O167": [3.18, -2.05, 3.43], "In101": [3.31, -4.01, 0.56], "Al180": [0.89, -5.11, 2.62]}, "top, those over 0.1 Å from the start": {"H263": [0.0, 0.0, 0.0], "O110": [0.96, -0.52, 0.9], "As89": [-1.26, 0.58, -1.0], "Al248": [1.4, 0.65, 2.13], "O137": [0.13, 1.81, 2.02], "In99": [-2.51, 2.0, 0.81], "In81": [-2.91, -0.97, -2.37], "O115": [2.84, 1.73, 2.19], "O113": [0.91, -3.25, 2.16], "In103": [3.3, 2.3, 0.24], "O176": [1.85, -0.28, 3.59], "Al210": [1.3, -2.01, 3.42], "Al252": [-0.27, -0.08, 5.05], "O167": [3.16, -2.23, 3.45], "In101": [3.4, -4.03, 0.5]}, "end, those over 0.1 Å from the start": {"H263": [0.53, -0.06, 0.29], "O110": [1.12, -0.53, 0.95], "As89": [-1.24, 0.46, -1.03], "Al248": [1.51, 0.67, 2.22], "Ga84": [-0.17, 1.94, -2.61], "In99": [-2.49, 1.94, 0.71], "In81": [-2.97, -0.9, -2.41], "O134": [-0.42, -1.2, 3.67], "O115": [2.92, 1.75, 2.22], "O113": [0.91, -3.25, 2.17], "In103": [3.29, 2.34, 0.24], "O176": [1.92, -0.31, 3.6], "Al210": [1.32, -2.04, 3.46], "Al252": [-0.28, -0.07, 5.06], "O167": [3.18, -2.27, 3.47], "In101": [3.41, -4.03, 0.5]}}, "run_times": ["r²SCAN relaxation in our DFT code (262 atoms): 176 s on 16 vCPUs (AMD EPYC).", "r²SCAN single point with a search for lower states in our DFT code, 4 runs (262 to 263 atoms): 114 to 448 s each on 32 vCPUs (AMD EPYC, Intel Xeon).", "sketches of the reaction's routes from a model of springs: 3 s on 2 vCPUs (Intel Xeon).", "searches for saddles and their ends with a learned potential, and not DFT (263 atoms): 44 s on one shared H100.", "r²SCAN single point in our DFT code, 2 runs (263 atoms): 83 to 104 s each on 16 vCPUs (AMD EPYC).", "r²SCAN relaxation of a reaction's end in our DFT code, 4 runs (263 atoms): 147 to 285 s each on 16 vCPUs (AMD EPYC, Intel Xeon).", "r²SCAN elastic band in our DFT code (263 atoms): 936 s on 32 vCPUs (AMD EPYC).", "HSE06 relaxation in our DFT code (262 atoms): 330 s on 32 vCPUs (AMD EPYC).", "HSE06 single point with a search for lower states in our DFT code (262 atoms): 55 s on one H200.", "HSE06 relaxation of a reaction's end in our DFT code, 2 runs (263 atoms): 289 to 338 s each on 32 vCPUs (AMD EPYC).", "HSE06 elastic band in our DFT code (263 atoms): 112 s on one H100.", "HSE06 single point with a search for lower states in our DFT code, 3 runs (263 atoms): 54 to 56 s each on one H100.", "HISS single point with a search for lower states in our DFT code, 4 runs (262 to 263 atoms): 69 to 74 s each on one H100.", "r²SCAN displacements of hydrogen in our DFT code, 3 runs (263 atoms): 391 to 764 s each on 16 vCPUs (AMD EPYC, AMD EPYC 9755)."]}